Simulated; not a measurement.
{"formula": "Cs2FeO4", "space_group": "Pnma", "property": "band gap and magnetic moments under pressure", "method": {"name": "r²SCAN+U (U = 2.5 eV on Fe), from cells of slightly less and more volume with the shape and atoms relaxed, at 0 K", "program": "dft", "known_error": "In our tests of r²SCAN on nine mostly stiff crystals without moments, the gap's dE/d ln V was on average 1.0 eV from the measured one and its dE/dP 7 meV per GPa, though a soft crystal's error per GPa can be many times that, and those tests say nothing of a magnet's slopes."}, "notes": ["The remaining notes are on the crystal's structure and ground state.", "In our tests on oxides, the gap in r²SCAN with a U missed measured ones by 0.5 eV on average, and was about as often too wide as too narrow.", "r²SCAN+U can choose the wrong magnetic order, or give one to a crystal that really has none."], "caution": "Some of these results are doubtful; see the notes after them.", "structure": {"cell": {"a": 8.429, "b": 6.274, "c": 11.113}, "sites": [["Cs", "4c", 0.0152, 0.25, 0.1939], ["Cs", "4c", 0.3338, 0.25, 0.9087], ["Fe", "4c", 0.2625, 0.25, 0.5811], ["O", "4c", 0.2038, 0.25, 0.4397], ["O", "4c", 0.4564, 0.25, 0.5891], ["O", "8d", 0.1916, 0.036, 0.6473]], "relaxed_in": "r²SCAN+U (U = 2.5 eV on Fe)", "starting_structure": "a calculated one from the Materials Project"}, "values": {"gap_slope_with_pressure_meV_per_GPa": -0.6, "gap_slope_with_log_volume_eV": 0.01, "least_direct_gap_slope_with_log_volume_eV": -0.01, "log_moment_slope_with_log_volume": 0.06, "hydrostatic_bulk_modulus_GPa": 26.0}, "ground_state": {"method": "r²SCAN+U", "program": "dft", "energy_above_hull_meV_per_atom": 45, "band_gap_eV": 2.11, "magnetic_order": "ferromagnetic", "kind_of_order_is_decided_in_this_method": false}, "notes_on_the_results": {"notes": ["With 2% less and more volume (steps of 0.02 in ln V), and the shape and atoms relaxed, in the same magnetic order, the pressure changes by +0.55 and −0.49 GPa, which is a bulk modulus of 26.0 GPa. Each 1% of volume changes a by 0.35%, b by 0.30% and c by 0.35%.", "The r²SCAN+U gap changes by 0 meV when squeezed and by 0 meV when stretched, so dE/d ln V is 0.01 eV and dE/dP is −0.6 meV per GPa.", "The least direct gap changes by 0 meV when squeezed and by 0 meV when stretched, so its dE/d ln V is −0.01 eV and its dE/dP is 0.3 meV per GPa.", "The integral of the spin density's size, which is 0.34 μB per atom, changes by −0.12% when squeezed and by +0.12% when stretched, so d ln m/d ln V is 0.06. The net moment doesn't change.", "A slope of under 1 eV in the volume is within the method's error, so even its sign is unsure.", "The remaining notes are on the crystal's structure and ground state.", "The magnetic order is undecided, since the lowest states are too close to rank with confidence.", "The gap depends on the order: in r²SCAN+U and on the same k-points, another state, with opposed spins and no net moment, has a gap that is 0.14 eV wider."]}, "run_times": {"this_property": ["r²SCAN+U relaxation in a fixed cell, 8 runs (28 atoms, 72 k-points, spin-polarised): from 27 s (1 step) to 78 s (5 steps) on 16 vCPUs (AMD EPYC), summing to 6.7 min.", "r²SCAN+U single point with band energies, 3 runs (28 atoms, 72 k-points, bands at 37 k-points, spin-polarised): 38 to 47 s each on 16 vCPUs (AMD EPYC), summing to 2.1 min.", "Together these used 2.3 vCPU-hours."]}}